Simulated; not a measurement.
{"material": "amorphous Hf₇₉Y₂₁ oxynitride with 8% N", "nominal_atomic_percent": {"Hf": 27.99, "N": 5.17, "O": 59.4, "Y": 7.44}, "how_its_cells_were_made": "The learned potential PET-MAD-S 1.6 cooled 6 melts of about 97 atoms (starting temperature 4100 to 4500 K) at 97 to 270 K/ps, with its pressure corrected to DFT's, to 45% of their starting temperature, and then to 300 K in a few ps. VASP, in r²SCAN+rVV10 without spin, then relaxed each glass's atoms and volume at 0 K. Springs kept the hot anions from pairing. So fast a quench leaves more disorder than a real glass has, and the composition may really crystallise or unmix.", "cell": "Number 5 of 6. One cell's values scatter about the glass's.", "atoms_in_the_cell": {"Hf": 27, "N": 5, "O": 57, "Y": 7}, "structure": {"method": "A learned potential's quench, last relaxed in r²SCAN+rVV10 by our DFT code.", "cubic_cell_side_angstrom": 10.577, "positions_angstrom": {"Hf": [[8.22, 8.96, 3.34], [1.48, 0.64, 7.33], [0.14, 3.5, 5.08], [6.65, 8.51, 0.49], [7.83, 5.64, 3.67], [0.65, 6.38, 3.55], [4.05, 5.53, 4.9], [0.16, 8.7, 5.65], [3.31, 8.81, 4.92], [3.04, 3.35, 7.29], [6.4, 8.57, 5.93], [4.75, 3.06, 10.04], [4.7, 1.44, 5.07], [9.22, 0.23, 0.72], [6.41, 3.91, 6.47], [1.75, 1.46, 10.42], [1.98, 5.18, 10.55], [8.31, 0.96, 6.26], [8.98, 6.16, 6.82], [7.46, 2.03, 3.54], [7.22, 1.57, 9.14], [4.7, 6.54, 8.39], [9.85, 7.31, 0.82], [2.62, 3.43, 2.88], [1.7, 6.35, 7.31], [4.97, 5.72, 1.23], [7.56, 5.51, 9.89]], "N": [[6.67, 2.07, 5.49], [1.83, 7.33, 5.2], [5.74, 2.89, 8.28], [3.63, 5.46, 6.92], [1.2, 2.57, 6.66]], "O": [[2.48, 10.34, 8.94], [3.96, 4.98, 9.86], [1.72, 4.67, 8.48], [8.58, 2.1, 10.56], [4.15, 4.8, 2.87], [7.62, 10.01, 5.03], [7.75, 3.77, 2.74], [1.79, 10.05, 5.62], [3.13, 1.61, 3.72], [0.91, 7.69, 2.04], [7.03, 0.1, 7.67], [6.01, 5.11, 4.78], [3.02, 2.41, 9.09], [9.08, 5.33, 0.65], [9.78, 7.03, 5.06], [10.19, 9.53, 3.9], [6.52, 5.59, 7.85], [7.67, 10.19, 10.02], [6.61, 6.57, 1.95], [2.83, 7.42, 8.62], [4.88, 10.03, 5.59], [8.49, 2.37, 7.71], [4.76, 7.43, 5.08], [4.82, 9.25, 10.52], [9.26, 2.07, 4.84], [0.33, 1.22, 8.97], [0.27, 1.22, 1.31], [3.25, 6.7, 0.91], [8.62, 8.91, 1.37], [7.99, 7.94, 7.04], [10.46, 9.26, 10.36], [5.62, 1.44, 3.16], [0.03, 7.65, 7.5], [5.5, 1.2, 10.38], [3.18, 2.76, 1.04], [7.26, 7.52, 4.44], [2.01, 4.69, 4.48], [9.89, 4.79, 3.66], [0.77, 3.42, 10.48], [5.82, 6.8, 10.14], [4.35, 3.41, 5.63], [0.15, 5.05, 6.53], [8.42, 0.59, 2.52], [8.21, 4.72, 5.68], [1.32, 4.88, 1.94], [2.46, 0.0, 1.05], [8.24, 7.46, 9.93], [0.8, 2.57, 3.36], [3.21, 9.44, 3.16], [3.53, 1.23, 6.87], [5.27, 8.34, 7.68], [9.16, 6.99, 2.75], [0.78, 6.66, 10.14], [8.97, 5.09, 8.54], [6.19, 4.25, 0.34], [6.31, 9.31, 2.29], [10.05, 10.32, 6.85]], "Y": [[4.64, 10.34, 8.48], [9.92, 3.51, 1.64], [9.09, 9.08, 8.56], [2.22, 8.51, 0.03], [10.39, 3.39, 8.47], [4.6, 0.09, 1.76], [1.34, 0.29, 3.1]]}}, "density": {"method": "The volume that VASP's r²SCAN+rVV10 gave after the learned potential's quench.", "known_error": "It was 4% from the measured density (root mean square) in 45 oxide glasses and dense films.", "g_per_cm3": 9.01}, "thermal_conductivity": {"method": "Calculated by the harmonic theory of Allen and Feldman, in r²SCAN+rVV10 without spin, by our plane-wave PAW DFT code. That relaxed the cell's atoms again at its volume, to 0.003 eV/Å, and found its force constants by perturbation theory, at 500 eV and Γ. They were interpolated to 4×4×4 wavevectors, with the long-ranged forces of the Born charges. A mode's diffusivity sums its couplings to the others by the heat flux, and we gave that sum's delta function a Gaussian's standard deviation of 1.2 meV, which is four spacings of the lower half of the modes. The modes have Bose–Einstein statistics, and the structure is frozen at every temperature. Anharmonicity, the long free paths of sound waves, any electrons' heat and a film's interfaces are left out.", "known_error": "It usually reads low, and it failed its check on films. For about 55 bulk oxide glasses at room temperature, it gave a median 0.8 of the measured value, and 0.65 to 1.1 for eight in ten. About a quarter of those were measured as diffusivities, which we multiplied by our own heat capacities. For 19 oxide and nitride films the median was 0.8 too, but that range was 0.5 to 1.6, and it predicted the changes between one laboratory's films no better than assuming none. In–Zn and In–Ga–Zn oxides read 0.45 to 0.75, and no oxide of Hf or Zr could be checked. Other temperatures are nearly unchecked, and the cold values can be much lower still, as Si₃N₄'s was at 100 K.", "at_300_k_w_per_m_k": 0.898, "along_x_y_and_z_at_300_k_w_per_m_k": [0.922, 0.877, 0.895], "by_temperature_w_per_m_k": {"100 K": 0.449, "150 K": 0.619, "200 K": 0.745, "250 K": 0.835, "300 K": 0.898, "400 K": 0.976, "500 K": 1.02, "600 K": 1.04}}, "dielectric_response": {"method": "Perturbation theory in r²SCAN+rVV10 by our DFT code, on a shifted 2×2×2 mesh, with the ions' part from the harmonic modes at Γ. One soft mode can dominate that part in a cell.", "known_error": "These weren't themselves checked against measurements. In 356 oxide cells both constants were a median 2% above those of a method in VASP, whose static constant erred by about 25% against measured oxides. That one was 1.6 to 1.8 times too high for five of nine films with much La or Zr, and only 0.4 to 0.6 of the four highest measured constants, those of Nb₂O₅, SrTa₂O₆, LaLuO₃ and a bismuth borate.", "electronic_dielectric_constant": 4.66, "static_dielectric_constant": 28.1, "mean_born_charges_e": {"Hf": 4.89, "N": -3.11, "O": -2.54, "Y": 4.05}}, "notes_on_the_results": {"remarks": ["1 of the 6 melts showed Bragg peaks at first, and ended amorphous only when cooled again, faster."]}, "run_times": ["r²SCAN+rVV10 relaxation, perturbation theory with a field and Allen–Feldman sums in our DFT code (96 atoms): 897 s on 16 vCPUs (AMD EPYC)."]}